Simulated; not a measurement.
{"material": "amorphous HfO₂ on InAs", "family": "amorphous insulators on silicon, germanium and other cubic channels", "design": {"channel": "InAs", "host": "Hf", "guest": null, "share": 0.1, "nitrogen": 0}, "what": "one periodic stack of amorphous HfO₂ and InAs(001), with two interfaces", "formula": "Hf50In48As40O112", "method": "A stack is periodic, with two abrupt interfaces on InAs(001), and has no native oxide, interlayer, hydrogen or fixed charge. Both of the channel's faces end in In. The insulator has just enough extra anions to take the electrons of the faces' cut bonds. The insulator was melted and quenched between the faces by the learned potential PET-MAD, with every mass set to 25 u, under restraints that keep the channel whole, its back bonds free of anions, the anions apart and the film unpolarised. Then r²SCAN relaxed it for up to about eight steps at one k-point, with the channel's inner planes held, and lined up the two sides by the potentials at their atoms. The insulator's edges are medians over 6 cells of the glass alone, which PET-MAD quenched and r²SCAN relaxed. They are from PBE0 with 1/ε∞ of exact exchange, in one snapshot of PET-MAD's zero-point and 300 K vibrations. The channel's edges are HSE06's at r²SCAN's lattice, with the valence edge raised as spin–orbit coupling raises r²SCAN's. The code is our DFT code, but for the channel's lattice and spin–orbit shift and the glass's ε∞, which are VASP's.", "check_against_measurements": {"summary": "This method failed its check, against internal photoemission from one group on 12 channels and photoemission from seven groups on silicon. Between channels, a change in the insulator's conduction edge over the channel's valence edge was 0.68 eV off (root mean square), where 0.5 was allowed and predicting no change gives 0.70. A change of insulator was 0.69 eV off for electrons, against 0.64, and 0.87 for holes, against 0.92. Without silica, both were about twice as far off as predicting no change. Against internal photoemission, the conduction edges of insulators other than silica lay 0.5 eV too low on silicon, on average, and 0.5 eV too high on germanium. Barriers for holes were 0.7 eV too high on average, and Al₂O₃'s and HfO₂'s on silicon 0.9 to 2.3 eV too high. Nine of the alloy channels weren't compared, SiGe among them. The channel's gap, which the barrier for electrons subtracts, is unchecked, as are the density, the permittivity and the bonds.", "properties": {}}, "caveats": ["The potential feels no long-range field, and it sets where the ions near the interface end up, and so the interface's dipole. Melting eight pairs again in r²SCAN moved their mean barriers by up to 0.7 eV, and the standard errors leave that out.", "A stack has a gap if r²SCAN gives it over 0.3 eV at its one k-point. The others are averaged in, and the mean is unsound if they are the majority.", "By our own rule, a cell is partly crystallised if its cations' strongest Bragg peak is over half a perfect crystal's. Glassy ones have 0.15 to 0.4 of it, and some lie between.", "The hybrid's gaps of these glasses can miss those of real films by about 2 eV either way. Silica's is 9.9 eV against a measured 8.9 (Afanas'ev and Stesmans, 2000)."], "this_stack": {"electron_barrier_ev": 3.282, "hole_barrier_ev": 2.715, "r2scan_gap_at_one_k_point_ev": 1.296}, "mean_of_all_stacks": {"electron_barrier_ev": 3.348, "hole_barrier_ev": 2.649, "percent_with_a_gap": 100.0}, "partly_crystallised": false, "strongest_bragg_peak_of_the_cations": 0.2, "mean_atom_of_the_channel_faces": {"bonds_to_insulator_anions": 2.375, "bonds_to_insulator_cations": 0.25, "bonds_along_the_face": 0.0, "share_with_under_four_bonds": 0.0}, "largest_force_left_ev_angstrom": 0.033, "quench_ps": 13.8, "structure_from_learned_potential": {"lattice_angstrom": [[12.219, 0.0, 0.0], [0.0, 12.219, 0.0], [0.0, 0.0, 31.727]], "sites_fractional": [["In", 0.0238, 0.0358, 0.4783], ["In", 0.2669, 0.2756, 0.4753], ["In", 0.0159, 0.5138, 0.4812], ["In", 0.2593, 0.764, 0.482], ["In", 0.4658, 0.9879, 0.4856], ["In", 0.7941, 0.2819, 0.4793], ["In", 0.5218, 0.5212, 0.4852], ["In", 0.7403, 0.7515, 0.4745], ["As", 0.1301, 0.3887, 0.4294], ["As", 0.3794, 0.1298, 0.433], ["As", 0.1269, 0.8825, 0.4348], ["As", 0.3849, 0.6351, 0.4353], ["As", 0.636, 0.3833, 0.4377], ["As", 0.8815, 0.1344, 0.4303], ["As", 0.6157, 0.889, 0.4359], ["As", 0.8856, 0.6353, 0.4318], ["In", 0.0076, 0.2585, 0.3833], ["In", 0.2535, 0.0048, 0.385], ["In", 0.0072, 0.7576, 0.3841], ["In", 0.2605, 0.5103, 0.3849], ["In", 0.5095, 0.2563, 0.3868], ["In", 0.7515, 0.0046, 0.3855], ["In", 0.5035, 0.7565, 0.3845], ["In", 0.7567, 0.5058, 0.3857], ["As", 0.125, 0.125, 0.337], ["As", 0.375, 0.375, 0.337], ["As", 0.125, 0.625, 0.337], ["As", 0.375, 0.875, 0.337], ["As", 0.625, 0.125, 0.337], ["As", 0.875, 0.375, 0.337], ["As", 0.625, 0.625, 0.337], ["As", 0.875, 0.875, 0.337], ["In", 0.0, 0.0, 0.2888], ["In", 0.25, 0.25, 0.2888], ["In", 0.0, 0.5, 0.2888], ["In", 0.25, 0.75, 0.2888], ["In", 0.5, 0.0, 0.2888], ["In", 0.75, 0.25, 0.2888], ["In", 0.5, 0.5, 0.2888], ["In", 0.75, 0.75, 0.2888], ["As", 0.125, 0.375, 0.2407], ["As", 0.375, 0.125, 0.2407], ["As", 0.125, 0.875, 0.2407], ["As", 0.375, 0.625, 0.2407], ["As", 0.625, 0.375, 0.2407], ["As", 0.875, 0.125, 0.2407], ["As", 0.625, 0.875, 0.2407], ["As", 0.875, 0.625, 0.2407], ["In", 0.0, 0.25, 0.1926], ["In", 0.25, 0.0, 0.1926], ["In", 0.0, 0.75, 0.1926], ["In", 0.25, 0.5, 0.1926], ["In", 0.5, 0.25, 0.1926], ["In", 0.75, 0.0, 0.1926], ["In", 0.5, 0.75, 0.1926], ["In", 0.75, 0.5, 0.1926], ["As", 0.125, 0.125, 0.1444], ["As", 0.375, 0.375, 0.1444], ["As", 0.125, 0.625, 0.1444], ["As", 0.375, 0.875, 0.1444], ["As", 0.625, 0.125, 0.1444], ["As", 0.875, 0.375, 0.1444], ["As", 0.625, 0.625, 0.1444], ["As", 0.875, 0.875, 0.1444], ["In", 0.0085, 0.9962, 0.0961], ["In", 0.251, 0.2505, 0.0931], ["In", 0.0037, 0.5001, 0.0954], ["In", 0.2475, 0.752, 0.0948], ["In", 0.4854, 0.0141, 0.095], ["In", 0.7385, 0.2601, 0.0979], ["In", 0.5068, 0.4915, 0.0946], ["In", 0.7551, 0.7439, 0.098], ["As", 0.1407, 0.3922, 0.0436], ["As", 0.358, 0.1218, 0.0381], ["As", 0.1308, 0.8771, 0.0436], ["As", 0.3767, 0.6195, 0.0479], ["As", 0.6173, 0.3624, 0.0402], ["As", 0.8875, 0.1487, 0.0592], ["As", 0.6302, 0.8861, 0.0582], ["As", 0.8686, 0.6128, 0.0474], ["In", 0.0019, 0.2689, 0.0041], ["In", 0.2129, 0.0109, 0.9801], ["In", 0.9767, 0.7597, 0.0053], ["In", 0.2913, 0.4906, 0.9901], ["In", 0.4818, 0.2408, 0.9847], ["In", 0.7694, 0.0074, 0.0194], ["In", 0.5175, 0.7488, 0.0139], ["In", 0.7644, 0.4738, 0.9942], ["Hf", 0.7891, 0.6297, 0.5565], ["O", 0.5127, 0.0696, 0.5372], ["O", 0.5152, 0.9817, 0.7732], ["O", 0.6174, 0.2057, 0.6106], ["O", 0.352, 0.5661, 0.7131], ["O", 0.1007, 0.3536, 0.9222], ["Hf", 0.7699, 0.1688, 0.5964], ["O", 0.3486, 0.1237, 0.8111], ["Hf", 0.5097, 0.5583, 0.6023], ["O", 0.3472, 0.8636, 0.8059], ["O", 0.9581, 0.6089, 0.5371], ["Hf", 0.5225, 0.6153, 0.7206], ["Hf", 0.6768, 0.6035, 0.8132], ["O", 0.6532, 0.6312, 0.5958], ["O", 0.5843, 0.5157, 0.7655], ["O", 0.5407, 0.2219, 0.8497], ["O", 0.6385, 0.6531, 0.9886], ["Hf", 0.9597, 0.7542, 0.6489], ["O", 0.2162, 0.4744, 0.7659], ["Hf", 0.5903, 0.4288, 0.8967], ["Hf", 0.9571, 0.622, 0.7598], ["Hf", 0.0055, 0.2018, 0.6432], ["Hf", 0.0682, 0.113, 0.7551], ["Hf", 0.7155, 0.7889, 0.7061], ["Hf", 0.1062, 0.6204, 0.5691], ["Hf", 0.1933, 0.884, 0.6936], ["O", 0.8914, 0.8978, 0.83], ["Hf", 0.3927, 0.6062, 0.8794], ["O", 0.5997, 0.2961, 0.9352], ["O", 0.6109, 0.4412, 0.6313], ["O", 0.8248, 0.5954, 0.7922], ["O", 0.708, 0.0118, 0.5864], ["Hf", 0.3212, 0.4054, 0.7209], ["O", 0.5534, 0.787, 0.6918], ["O", 0.6664, 0.9026, 0.8186], ["Hf", 0.7558, 0.8724, 0.8751], ["O", 0.1837, 0.988, 0.7466], ["O", 0.8992, 0.0599, 0.6222], ["O", 0.4524, 0.8596, 0.974], ["O", 0.9205, 0.3844, 0.504], ["O", 0.5901, 0.1799, 0.7706], ["O", 0.1718, 0.1882, 0.6279], ["O", 0.0195, 0.2277, 0.5757], ["Hf", 0.0305, 0.4928, 0.664], ["O", 0.9272, 0.9983, 0.5291], ["Hf", 0.3046, 0.1417, 0.6609], ["O", 0.9599, 0.5407, 0.89], ["Hf", 0.5395, 0.0512, 0.596], ["O", 0.3934, 0.1032, 0.7181], ["Hf", 0.5029, 0.3122, 0.6436], ["O", 0.8622, 0.4523, 0.6777], ["O", 0.3399, 0.7566, 0.8945], ["O", 0.685, 0.6077, 0.5062], ["O", 0.4387, 0.6481, 0.6476], ["O", 0.2872, 0.6423, 0.8277], ["O", 0.4278, 0.4241, 0.8682], ["O", 0.571, 0.092, 0.9562], ["O", 0.036, 0.0796, 0.8178], ["O", 0.3512, 0.3464, 0.9595], ["O", 0.7956, 0.4722, 0.5797], ["O", 0.9312, 0.0107, 0.7483], ["O", 0.3205, 0.2175, 0.8864], ["Hf", 0.8964, 0.0047, 0.6863], ["Hf", 0.9696, 0.698, 0.9074], ["Hf", 0.102, 0.3625, 0.7935], ["O", 0.5204, 0.6847, 0.8382], ["O", 0.0629, 0.1218, 0.9781], ["O", 0.2837, 0.5292, 0.9205], ["Hf", 0.3939, 0.2858, 0.8303], ["O", 0.5774, 0.232, 0.6941], ["Hf", 0.4345, 0.8608, 0.6612], ["O", 0.6375, 0.8412, 0.9198], ["O", 0.9681, 0.6338, 0.6972], ["O", 0.687, 0.0428, 0.8822], ["Hf", 0.2663, 0.6265, 0.6565], ["O", 0.7943, 0.2419, 0.5431], ["O", 0.9012, 0.9144, 0.9936], ["O", 0.6282, 0.7258, 0.7628], ["O", 0.9052, 0.8787, 0.9067], ["O", 0.9395, 0.0846, 0.8878], ["Hf", 0.314, 0.4512, 0.55], ["O", 0.0291, 0.8829, 0.6808], ["O", 0.7896, 0.7956, 0.5387], ["Hf", 0.5663, 0.0777, 0.7192], ["O", 0.2079, 0.7221, 0.7083], ["Hf", 0.9471, 0.3876, 0.9044], ["O", 0.6627, 0.4647, 0.8446], ["O", 0.4756, 0.9951, 0.8665], ["O", 0.1906, 0.4839, 0.6784], ["O", 0.0946, 0.6514, 0.6337], ["O", 0.7733, 0.0997, 0.8089], ["O", 0.0778, 0.783, 0.8644], ["O", 0.4505, 0.5661, 0.5437], ["Hf", 0.9186, 0.3685, 0.5678], ["O", 0.2604, 0.5676, 0.5952], ["O", 0.0985, 0.6778, 0.7806], ["O", 0.532, 0.9979, 0.6625], ["O", 0.7405, 0.3552, 0.7443], ["O", 0.8538, 0.647, 0.6205], ["O", 0.0632, 0.6995, 0.9546], ["O", 0.2277, 0.3601, 0.839], ["O", 0.9947, 0.3254, 0.8446], ["Hf", 0.324, 0.058, 0.8729], ["Hf", 0.9553, 0.0194, 0.9495], ["Hf", 0.2861, 0.8769, 0.5749], ["O", 0.9773, 0.8247, 0.5933], ["O", 0.202, 0.961, 0.8521], ["Hf", 0.601, 0.0808, 0.8248], ["O", 0.3784, 0.4096, 0.4934], ["O", 0.4203, 0.7007, 0.7602], ["O", 0.7393, 0.7104, 0.8639], ["Hf", 0.8076, 0.9401, 0.78], ["O", 0.3578, 0.8759, 0.5149], ["O", 0.8204, 0.8551, 0.6613], ["Hf", 0.7041, 0.1693, 0.9212], ["O", 0.2579, 0.2937, 0.5451], ["O", 0.3405, 0.0149, 0.933], ["Hf", 0.9042, 0.1818, 0.8369], ["O", 0.9588, 0.2415, 0.7721], ["O", 0.0283, 0.3294, 0.6811], ["O", 0.0985, 0.9632, 0.9259], ["O", 0.8958, 0.3677, 0.9663], ["O", 0.4417, 0.9065, 0.5973], ["Hf", 0.2391, 0.7933, 0.8504], ["O", 0.8148, 0.2643, 0.8859], ["O", 0.3566, 0.886, 0.7163], ["O", 0.4144, 0.3425, 0.7708], ["O", 0.4212, 0.4092, 0.5997], ["O", 0.4954, 0.4289, 0.6995], ["O", 0.052, 0.0925, 0.6897], ["O", 0.5311, 0.5797, 0.9125], ["O", 0.7204, 0.4974, 0.9301], ["O", 0.861, 0.1754, 0.6915], ["Hf", 0.0311, 0.9512, 0.8644], ["O", 0.7142, 0.9723, 0.7216], ["Hf", 0.6825, 0.6665, 0.9304], ["O", 0.9925, 0.4574, 0.7559], ["Hf", 0.3437, 0.0027, 0.7662], ["Hf", 0.8581, 0.9207, 0.5728], ["O", 0.1704, 0.2479, 0.7576], ["O", 0.8054, 0.1016, 0.9614], ["O", 0.4189, 0.1625, 0.619], ["Hf", 0.5084, 0.8047, 0.7973], ["O", 0.864, 0.2862, 0.621], ["O", 0.029, 0.4631, 0.6011], ["Hf", 0.7499, 0.5283, 0.6434], ["Hf", 0.2536, 0.3678, 0.9046], ["Hf", 0.165, 0.1676, 0.5611], ["O", 0.209, 0.011, 0.5671], ["O", 0.8365, 0.6962, 0.9441], ["O", 0.345, 0.2997, 0.6746], ["Hf", 0.8839, 0.3221, 0.7221], ["O", 0.6867, 0.6264, 0.6893], ["O", 0.8385, 0.7952, 0.7482], ["O", 0.2711, 0.9838, 0.6531], ["O", 0.1652, 0.5177, 0.5242], ["O", 0.2778, 0.7916, 0.635], ["Hf", 0.5821, 0.3429, 0.7463], ["Hf", 0.5092, 0.9543, 0.932], ["O", 0.1913, 0.7531, 0.5454], ["O", 0.1379, 0.15, 0.4985], ["Hf", 0.2533, 0.6358, 0.7638]]}, "structure_after_r2scan": {"lattice_angstrom": [[12.219, 0.0, 0.0], [0.0, 12.219, 0.0], [0.0, 0.0, 31.727]], "sites_fractional": [["In", 0.0164, 0.0236, 0.4785], ["In", 0.2603, 0.2618, 0.4757], ["In", 0.0084, 0.4995, 0.4823], ["In", 0.2524, 0.7517, 0.4836], ["In", 0.4582, 0.9735, 0.4871], ["In", 0.786, 0.2705, 0.4793], ["In", 0.5119, 0.5086, 0.4861], ["In", 0.733, 0.7373, 0.4764], ["As", 0.1263, 0.3796, 0.4301], ["As", 0.3773, 0.1194, 0.434], ["As", 0.1237, 0.8732, 0.4356], ["As", 0.3798, 0.6274, 0.4363], ["As", 0.6312, 0.3764, 0.4377], ["As", 0.8769, 0.1259, 0.4304], ["As", 0.6128, 0.8798, 0.4377], ["As", 0.8822, 0.6282, 0.4332], ["In", 0.0024, 0.2527, 0.3837], ["In", 0.2488, 0.999, 0.3857], ["In", 0.0018, 0.752, 0.3844], ["In", 0.2548, 0.5044, 0.3855], ["In", 0.5046, 0.2507, 0.3873], ["In", 0.7461, 0.9982, 0.3859], ["In", 0.4988, 0.7514, 0.3854], ["In", 0.7527, 0.5014, 0.3863], ["As", 0.125, 0.125, 0.337], ["As", 0.375, 0.375, 0.337], ["As", 0.125, 0.625, 0.337], ["As", 0.375, 0.875, 0.337], ["As", 0.625, 0.125, 0.337], ["As", 0.875, 0.375, 0.337], ["As", 0.625, 0.625, 0.337], ["As", 0.875, 0.875, 0.337], ["In", 0.0, 0.0, 0.2888], ["In", 0.25, 0.25, 0.2888], ["In", 0.0, 0.5, 0.2888], ["In", 0.25, 0.75, 0.2888], ["In", 0.5, 0.0, 0.2888], ["In", 0.75, 0.25, 0.2888], ["In", 0.5, 0.5, 0.2888], ["In", 0.75, 0.75, 0.2888], ["As", 0.125, 0.375, 0.2407], ["As", 0.375, 0.125, 0.2407], ["As", 0.125, 0.875, 0.2407], ["As", 0.375, 0.625, 0.2407], ["As", 0.625, 0.375, 0.2407], ["As", 0.875, 0.125, 0.2407], ["As", 0.625, 0.875, 0.2407], ["As", 0.875, 0.625, 0.2407], ["In", 0.0, 0.25, 0.1926], ["In", 0.25, 0.0, 0.1926], ["In", 0.0, 0.75, 0.1926], ["In", 0.25, 0.5, 0.1926], ["In", 0.5, 0.25, 0.1926], ["In", 0.75, 0.0, 0.1926], ["In", 0.5, 0.75, 0.1926], ["In", 0.75, 0.5, 0.1926], ["As", 0.125, 0.125, 0.1444], ["As", 0.375, 0.375, 0.1444], ["As", 0.125, 0.625, 0.1444], ["As", 0.375, 0.875, 0.1444], ["As", 0.625, 0.125, 0.1444], ["As", 0.875, 0.375, 0.1444], ["As", 0.625, 0.625, 0.1444], ["As", 0.875, 0.875, 0.1444], ["In", 0.0066, 0.9978, 0.0962], ["In", 0.252, 0.2483, 0.0923], ["In", 0.0029, 0.4988, 0.095], ["In", 0.2503, 0.7485, 0.0949], ["In", 0.4858, 0.0124, 0.095], ["In", 0.7386, 0.2597, 0.0972], ["In", 0.507, 0.4895, 0.0937], ["In", 0.7549, 0.7428, 0.098], ["As", 0.1346, 0.3852, 0.0431], ["As", 0.3513, 0.1105, 0.0392], ["As", 0.1303, 0.8748, 0.0456], ["As", 0.368, 0.6085, 0.0476], ["As", 0.6124, 0.3562, 0.0401], ["As", 0.8848, 0.1454, 0.0582], ["As", 0.6245, 0.8785, 0.0577], ["As", 0.8617, 0.6056, 0.0482], ["In", 0.0, 0.2604, 0.0008], ["In", 0.2005, 0.9971, 0.9794], ["In", 0.9773, 0.7532, 0.0107], ["In", 0.2803, 0.4785, 0.9888], ["In", 0.4727, 0.2265, 0.9856], ["In", 0.7648, 0.0005, 0.021], ["In", 0.511, 0.7373, 0.0148], ["In", 0.757, 0.4691, 0.9935], ["Hf", 0.78, 0.6107, 0.5577], ["O", 0.503, 0.0523, 0.5395], ["O", 0.4976, 0.9587, 0.7755], ["O", 0.6103, 0.1844, 0.6125], ["O", 0.3414, 0.541, 0.7139], ["O", 0.0861, 0.3298, 0.9251], ["Hf", 0.761, 0.1496, 0.5957], ["O", 0.3334, 0.0997, 0.8127], ["Hf", 0.5019, 0.5354, 0.6037], ["O", 0.3297, 0.8358, 0.8052], ["O", 0.9495, 0.5902, 0.5391], ["Hf", 0.5122, 0.591, 0.7204], ["Hf", 0.6644, 0.5818, 0.8136], ["O", 0.6442, 0.6096, 0.5971], ["O", 0.5743, 0.4924, 0.7657], ["O", 0.5247, 0.1983, 0.8518], ["O", 0.6258, 0.6343, 0.9894], ["Hf", 0.9483, 0.7331, 0.6502], ["O", 0.2053, 0.4503, 0.7667], ["Hf", 0.5748, 0.4096, 0.8977], ["Hf", 0.9458, 0.6026, 0.7616], ["Hf", 0.9978, 0.1823, 0.643], ["Hf", 0.0559, 0.0899, 0.7559], ["Hf", 0.7039, 0.7674, 0.7089], ["Hf", 0.0981, 0.6009, 0.5706], ["Hf", 0.1853, 0.8596, 0.6932], ["O", 0.8762, 0.8783, 0.8319], ["Hf", 0.3773, 0.5845, 0.8793], ["O", 0.5886, 0.2782, 0.9366], ["O", 0.6025, 0.4186, 0.6332], ["O", 0.8144, 0.5725, 0.7946], ["O", 0.7006, 0.9911, 0.5871], ["Hf", 0.3107, 0.381, 0.722], ["O", 0.5414, 0.7624, 0.694], ["O", 0.6531, 0.8834, 0.82], ["Hf", 0.7417, 0.8528, 0.8757], ["O", 0.1693, 0.9628, 0.7471], ["O", 0.8917, 0.0401, 0.6221], ["O", 0.4414, 0.843, 0.974], ["O", 0.9125, 0.37, 0.5046], ["O", 0.5764, 0.1563, 0.7723], ["O", 0.1634, 0.1656, 0.628], ["O", 0.0128, 0.2118, 0.5757], ["Hf", 0.0199, 0.4724, 0.6654], ["O", 0.9206, 0.9825, 0.5295], ["Hf", 0.2948, 0.1186, 0.6614], ["O", 0.952, 0.5232, 0.8928], ["Hf", 0.5329, 0.0289, 0.5976], ["O", 0.3785, 0.079, 0.7195], ["Hf", 0.4934, 0.2894, 0.6442], ["O", 0.8518, 0.431, 0.6792], ["O", 0.3152, 0.7314, 0.894], ["O", 0.6761, 0.5926, 0.5073], ["O", 0.4304, 0.6218, 0.6495], ["O", 0.2754, 0.6146, 0.8275], ["O", 0.4119, 0.4011, 0.8696], ["O", 0.5605, 0.0746, 0.9582], ["O", 0.0224, 0.0572, 0.8184], ["O", 0.3395, 0.3296, 0.9608], ["O", 0.7871, 0.4532, 0.581], ["O", 0.9163, 0.9909, 0.7483], ["O", 0.3041, 0.1939, 0.8879], ["Hf", 0.8936, 0.9833, 0.6856], ["Hf", 0.9554, 0.6806, 0.9115], ["Hf", 0.0903, 0.3403, 0.794], ["O", 0.5059, 0.664, 0.8394], ["O", 0.054, 0.1073, 0.9777], ["O", 0.2673, 0.508, 0.9208], ["Hf", 0.3786, 0.2622, 0.8316], ["O", 0.5632, 0.2073, 0.6957], ["Hf", 0.4263, 0.8379, 0.6621], ["O", 0.6255, 0.8215, 0.9215], ["O", 0.9574, 0.6135, 0.699], ["O", 0.6703, 0.0209, 0.8844], ["Hf", 0.2569, 0.603, 0.6576], ["O", 0.7843, 0.2256, 0.5429], ["O", 0.8952, 0.9036, 0.9967], ["O", 0.6173, 0.7036, 0.7648], ["O", 0.8908, 0.8597, 0.9093], ["O", 0.9258, 0.065, 0.8882], ["Hf", 0.3062, 0.4325, 0.5507], ["O", 0.0211, 0.8615, 0.6817], ["O", 0.7823, 0.7773, 0.5404], ["Hf", 0.5499, 0.054, 0.7211], ["O", 0.1972, 0.6987, 0.7093], ["Hf", 0.9342, 0.3699, 0.9045], ["O", 0.6461, 0.4442, 0.8454], ["O", 0.4594, 0.9718, 0.8678], ["O", 0.1791, 0.4619, 0.6798], ["O", 0.0847, 0.6312, 0.6352], ["O", 0.7598, 0.0789, 0.811], ["O", 0.0594, 0.7618, 0.8665], ["O", 0.4418, 0.5479, 0.5455], ["Hf", 0.9105, 0.3507, 0.5682], ["O", 0.2504, 0.545, 0.597], ["O", 0.0889, 0.6572, 0.783], ["O", 0.5232, 0.9743, 0.6641], ["O", 0.7292, 0.3278, 0.7452], ["O", 0.8432, 0.6272, 0.6221], ["O", 0.0499, 0.686, 0.9584], ["O", 0.2138, 0.3374, 0.8402], ["O", 0.9833, 0.3056, 0.8454], ["Hf", 0.3076, 0.0337, 0.8742], ["Hf", 0.9437, 0.0037, 0.9498], ["Hf", 0.2779, 0.86, 0.5764], ["O", 0.9677, 0.8065, 0.5952], ["O", 0.1878, 0.9348, 0.8525], ["Hf", 0.5859, 0.0579, 0.8258], ["O", 0.3719, 0.3947, 0.4941], ["O", 0.4099, 0.6744, 0.7608], ["O", 0.7227, 0.6907, 0.8647], ["Hf", 0.7943, 0.9201, 0.781], ["O", 0.3513, 0.8612, 0.517], ["O", 0.8118, 0.8348, 0.6649], ["Hf", 0.6911, 0.1508, 0.9216], ["O", 0.2542, 0.2745, 0.5464], ["O", 0.3296, 0.9991, 0.9348], ["Hf", 0.8914, 0.1625, 0.8374], ["O", 0.9477, 0.2202, 0.7728], ["O", 0.0179, 0.308, 0.6817], ["O", 0.0864, 0.9463, 0.9264], ["O", 0.8849, 0.3572, 0.9667], ["O", 0.4341, 0.8851, 0.5986], ["Hf", 0.218, 0.765, 0.8485], ["O", 0.8021, 0.2448, 0.8864], ["O", 0.3463, 0.8637, 0.7169], ["O", 0.4035, 0.319, 0.7722], ["O", 0.4125, 0.3877, 0.6008], ["O", 0.4839, 0.4044, 0.7003], ["O", 0.0444, 0.0721, 0.6901], ["O", 0.5137, 0.5594, 0.9141], ["O", 0.7045, 0.4789, 0.9299], ["O", 0.8534, 0.1537, 0.6917], ["Hf", 0.0173, 0.9301, 0.8651], ["O", 0.691, 0.9433, 0.7265], ["Hf", 0.6648, 0.6482, 0.9301], ["O", 0.9819, 0.438, 0.7571], ["Hf", 0.3274, 0.9785, 0.7676], ["Hf", 0.8519, 0.9036, 0.5728], ["O", 0.1589, 0.2234, 0.7591], ["O", 0.7946, 0.0879, 0.962], ["O", 0.4115, 0.1386, 0.6207], ["Hf", 0.4932, 0.7814, 0.7975], ["O", 0.8554, 0.2652, 0.6209], ["O", 0.0188, 0.4443, 0.6026], ["Hf", 0.7406, 0.5071, 0.6445], ["Hf", 0.2393, 0.3447, 0.9058], ["Hf", 0.158, 0.1504, 0.561], ["O", 0.2005, 0.9933, 0.5669], ["O", 0.8193, 0.6702, 0.9452], ["O", 0.3339, 0.2755, 0.6757], ["Hf", 0.8727, 0.2995, 0.7224], ["O", 0.6768, 0.6039, 0.6908], ["O", 0.8277, 0.7724, 0.7511], ["O", 0.2624, 0.9604, 0.6523], ["O", 0.1563, 0.4975, 0.526], ["O", 0.2702, 0.7686, 0.6368], ["Hf", 0.5702, 0.3188, 0.7471], ["Hf", 0.5004, 0.9382, 0.9325], ["O", 0.1857, 0.7339, 0.5474], ["O", 0.1308, 0.1377, 0.4985], ["Hf", 0.2431, 0.6112, 0.764]]}, "definitions": "The barrier for holes is the channel's valence edge less the insulator's, and that for electrons is the insulator's conduction edge less the channel's. By our own rule, the glass's valence edge passes over one filled level for every 20 anions, which in oxides usually puts it 0.2 to 0.7 eV under the highest, and with nitrogen can put it further. Its conduction edge passes over up to as many empty levels that are spread over fewer than ten atoms.", "run_times": ["r²SCAN and HSE06 on the channel's crystal in our DFT code (8 atoms): 52 s on 16 vCPUs (AMD EPYC).", "melt, quench and vibrations of the glass with PET-MAD, 6 runs (99 atoms): 858 to 1,550 s each on 4 vCPUs (AMD EPYC, Intel Xeon).", "r²SCAN relaxation of the glass in our DFT code, 6 runs (99 atoms): 121 to 575 s each on 16 vCPUs (AMD EPYC, Intel Xeon).", "levels of the glass in our DFT code, once with HSE06 and twice with dielectric-dependent PBE0, 6 runs (99 atoms): 457 to 883 s each on 16 vCPUs (AMD EPYC, Intel Xeon).", "melt and quench of the insulator on the channel with PET-MAD, 10 runs (250 atoms): 777 to 1,558 s each on 16 vCPUs (AMD EPYC, Intel Xeon).", "r²SCAN relaxation of the stack in our DFT code, 10 runs (250 atoms): 407 to 1,021 s each on 16 vCPUs (AMD EPYC, Intel Xeon)."]}